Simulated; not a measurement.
{"formula": "Y2Si2O7", "space_group": "C2/m", "property": "point defect", "of": {"defect": "P on Si's site"}, "method": {"name": "r²SCAN supercell at one k-point, searched from several starting structures in PBEsol, corrected for its size, and set against HSE06's band edges", "program": "VASP 6.6.1, with our DFT code for the band edges and the permittivity, and pydefect 0.10.1 for the correction", "known_error": "Twenty donors' levels were 0.15 eV from measured ones on average, but the seven deeper than 0.1 eV were 0.4 off and the worst 1.4; formation energies were 0.5 eV off for Schottky and Frenkel pairs, nearly all in halides, and a like calculation of neutral oxygen vacancies was 0.8 eV off."}, "notes": ["Charges from +1 to −1 were calculated, in a supercell of 66 atoms whose images lie 9.5 Å apart. There, at one mean-value k-point, away from Γ, VASP relaxed ten defect structures with PBEsol, and then, with r²SCAN, the best at each charge that the defect held. A relaxation stops, often at its first step in the second functional, once it is predicted to gain under 4 meV more in the first or 8 meV in the second, and that gain is counted. One that runs out of steps may have up to 50 meV left. The size correction (after Kumagai and Oba) uses a static permittivity of 8.1 to 9.4 by axis.", "The remaining notes are on the crystal's structure and ground state.", "The gap in r²SCAN is typically 20 to 30% too narrow, by our tests."], "caution": "Some of these results are doubtful; see the notes after them.", "structure": {"cell": {"a": 6.884, "b": 8.992, "c": 4.732, "beta": 101.8}, "sites": [["Y", "4g", 0, 0.3065, 0], ["Si", "4i", 0.2179, 0, 0.4128], ["O", "2c", 0, 0, 0.5], ["O", "4i", 0.3798, 0, 0.7144], ["O", "8j", 0.2357, 0.1489, 0.2224]], "relaxed_in": "r²SCAN", "starting_structure": "a measured one from the Crystallography Open Database"}, "values": {"host_band_gap_eV": 6.59, "stable_charges": [1, -1], "transition_levels": [{"charges": "+1/-1", "above_valence_band_eV": 5.25, "below_conduction_band_eV": 1.34}], "formation_energy_with_fermi_level_at_valence_band_top_eV": {"+1": -3.14, "-1": 7.37}, "formation_energy_with_fermi_level_in_mid_gap_eV": 0.15, "growth_for_these_energies": {"favours_the_defect": "most", "chemical_potentials_from_elements_at_0_K_eV": {"P": 0.0, "Si": -1.44}, "in_equilibrium_with": ["elemental P", "solid Y₂SiO₅ from the Materials Project", "solid YPO₄ from the Materials Project"]}}, "ground_state": {"method": "r²SCAN", "program": "our DFT code", "energy_above_hull_meV_per_atom": 0, "magnetic_order": "none"}, "notes_on_the_results": {"notes": ["Aligned by the mean electrostatic potential, HSE06's valence-band top lies 0.82 eV below r²SCAN's, and its conduction-band bottom 0.33 eV above r²SCAN's, whose gap is 5.44 eV with the supercell's settings. Unless it is said below, a deep level stays put while those edges move, so its depth changes by that edge's shift.", "The level (+1/−1) takes more than one electron at once (negative U), and there the charge 0 lies 0.18 eV higher with its electron self-trapped (and its self-interaction taken out).", "At a charge of +1, it has 4 O at 1.54 Å, where Si had 4 O at 1.63 Å. At a charge of −1, it has 3 O at 1.63 Å, where Si had 4 O at 1.63 Å, and lies 0.3 Å off the site, and one O atom has moved 1.3 Å off its site.", "The following capture's numbers are only for information, and aren't settled, since one of its two states is never stable. At a charge of 0 the defect can capture a hole from the valence-band top, which frees 5.44 eV. The atoms then move, by 5.1 amu^½ Å in mass-weighted distance, and give 3.59 eV to phonons, so the emission peaks at 1.85 eV. Of that relaxation, 0.47 eV is the correction for the cell's size, mostly for the ions' polarisation beyond it. The motion and its forces are only those within the cell. By the forces that set off that motion, the phonons' mean energy is 58 meV, and so the Huang–Rhys factor is 62. That makes the band 1.08 eV wide at half its height in the cold, and 1.20 eV at 300 K. The two states' parabolas cross 0.24 eV up, which is the classical barrier to capture without light. Any error in HSE06's gap passes into these energies. This capture is at the level (+1/0), 5.44 eV above the valence-band top and 1.16 eV below the conduction-band bottom. That isn't among the levels above, since the state at a charge of 0 misses being stable by 0.18 eV where it comes nearest. In that state the electron traps itself. 29% of its orbital is on one P, with 46% in all on two O nearby. The P's 4 bonds to O, of 1.54 Å, lengthen by between 0.05 and 0.27 Å. At one O, the angle between its two bonds closes from 179° to 127°.", "With the Fermi level at the valence-band top, the formation energy is 2.29 eV at a charge of 0. By these runs that charge is never stable.", "O₂ is taken as no richer than at 1000 K and 1 bar, and all else is at 0 K. With the Fermi level less than 3.14 eV above the valence-band top its energy is below zero, so it would form until it had pushed the Fermi level back.", "Only the nearest neighbours are listed, so longer bonds may be left out. HSE06 often makes so wide a gap too narrow, by a few tenths of an eV or, in the widest, by over 2 eV, so levels may lie further from one edge or both than is given, and one just inside the true gap may be missed. The edges' error also passes into the formation energies of charged states, and of those with a shallow or localised carrier."]}, "run_times": {"this_property": ["Our DFT code, r²SCAN single point (11 atoms, 75 k-points): 4 s on 4 vCPUs (AMD EPYC).", "Our DFT code, HSE06 single point with band energies (11 atoms, 36 k-points, bands at 2 k-points): 18 s on 16 vCPUs (AMD EPYC).", "Our DFT code, r²SCAN single point with band energies (11 atoms, 150 k-points, bands at 4 k-points): 4 s on 4 vCPUs (AMD EPYC).", "Our DFT code, r²SCAN DFPT Γ-point phonons, permittivity and Born charges with their ground state (11 atoms, 75 k-points, 75-point k-mesh for the density and further k-points of its own for the field's response): 20 s on 16 vCPUs (AMD EPYC).", "pydefect, finite-size charge corrections, 14 runs: 2 to 3 s each on 4 vCPUs (AMD EPYC), summing to 34 s.", "Its runs, timed or not, include those on the perfect crystal, and any on an element, but not those behind its hull of competing phases."]}}